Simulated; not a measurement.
{"formula": "KNbSi2O7", "space_group": "P4bm", "property": "band gap", "method": {"name": "HSE06, without phonons or spin–orbit coupling, but for the values that name the coupling", "program": "dft"}, "notes": ["HSE06's band edges were sought on its k-mesh, at points where the ground state's bands lie at or near their edges, and where its own levels pointed to a narrower gap. So a place that symmetry doesn't fix is usually taken from those bands, and is only rough.", "Coordinates of k are in the reciprocal axes of the conventional cell."], "values": {"band_gap_eV": 5.27, "gap_type": "indirect", "valence_top_at": "near k = (0.2, 0.2, 0)", "conduction_bottom_at": "Z", "least_direct_gap_eV": 5.31, "least_direct_gap_at": "Γ", "band_gap_with_spin_orbit_eV": 5.27}, "structure": {"cell": {"a": 8.78, "c": 8.119}, "sites": [["K", "4c", 0.1787, 0.6787, 0], ["Nb", "2a", 0, 0, 0.2254], ["Nb", "2a", 0, 0, 0.7291], ["Si", "4c", 0.3765, 0.8765, 0.3087], ["Si", "4c", 0.3763, 0.8763, 0.7025], ["O", "2a", 0, 0, 0.0058], ["O", "2a", 0, 0, 0.5096], ["O", "2b", 0.5, 0, 0.2362], ["O", "2b", 0.5, 0, 0.7749], ["O", "4c", 0.3814, 0.8814, 0.5056], ["O", "8d", 0.0767, 0.212, 0.2392], ["O", "8d", 0.0762, 0.2114, 0.7715]], "relaxed_in": "r²SCAN", "starting_structure": "a measured one from the Crystallography Open Database"}, "ground_state": {"method": "r²SCAN", "program": "dft", "energy_above_hull_meV_per_atom": 0, "band_gap_eV": 4.13, "magnetic_order": "none"}, "notes_on_the_results": {"notes": ["Spin–orbit coupling doesn't change the gap in r²SCAN on this structure, and so is taken not to change HSE06's."], "on_the_method": {"known_error": "In our tests on 35 oxides of early transition metals to which it gave over 4 eV, HSE06's gap was always wider than the measured one, mostly an edge of absorption, by 1.0 eV on average."}}, "run_times": {"this_property": ["HSE06 single point with band energies (44 atoms, 3×3×3 k-mesh, bands at 6 k-points): 49 s on 32 vCPUs (AMD EPYC).", "r²SCAN+SOC single point with band energies (44 atoms, 3×3×3 k-mesh, with a search for the band edges over many further k-points): 3.4 min on 16 vCPUs (AMD EPYC).", "Together these used 80 vCPU-minutes.", "Of these, the runs added for a study of the band edges with spin–orbit coupling (methods run: r²SCAN+SOC) used 54 vCPU-minutes.", "A calculation may also rest on runs that weren't added for it."]}}